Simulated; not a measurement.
{"formula": "Ba2PrSbO6", "space_group": "R-3", "property": "infrared spectrum", "method": {"name": "r²SCAN, from the harmonic vibrations at Γ and the Born charges", "program": "our DFT code", "known_error": "In our tests of r²SCAN on 200 measured infrared and Raman lines of 41 crystals, half of the frequencies were within 1.6% and nine in ten within 7%, soft ones worst, but no intensity was compared with a measurement; none of those tests used our PAW files with 4f in the core."}, "notes": ["By symmetry, the optical modes are 4Ag + 4Eg, seen in Raman spectra alone; and 5Au + 5Eu, seen in infrared spectra alone.", "Only a few kinds of bond are examined in naming a mode's motion, so it may also stretch others.", "The lines are at their harmonic, transverse frequencies. Stability away from Γ wasn't calculated. Intensities are areas, averaged over directions and for a mole of the formula as it's written. A relative one has the largest as 100, and is null where symmetry forbids the line. Brackets give the direction of the field that is absorbed. Only the main shares of the kinetic energy are given.", "The values leave out spin–orbit coupling.", "The remaining notes are on the crystal's structure and ground state.", "Pr is calculated as trivalent, with its 4f electrons held in the core, so their moment and levels are left out. Its PAW file is pslibrary's, regenerated with an added f projector that was set by agreement with VASP.", "Pr's filled 4f level can really lie above the anions' bands, and narrow the gap greatly.", "The gap in r²SCAN is usually too narrow, unless a real 4f level lies inside it.", "The ground state's values with spin–orbit coupling are our DFT code's without it, plus the changes that VASP finds in r²SCAN, since our DFT code can't add it with our PAW files that hold 4f electrons in the core."], "caution": "Some of these results are doubtful; see the notes after them.", "structure": {"cell": {"a": 6.116, "c": 14.831}, "sites": [["Ba", "6c", 0, 0, 0.2514], ["Pr", "3a", 0, 0, 0], ["Sb", "3b", 0, 0, 0.5], ["O", "18f", 0.0296, 0.4686, 0.2441]], "relaxed_in": "r²SCAN", "starting_structure": "a calculated one from the Materials Project"}, "values": {"infrared_active_lines": 10, "strongest_line_cm-1": 594, "its_intensity_km_per_mol": 2145, "total_intensity_km_per_mol": 8514, "highest_polar_longitudinal_frequency_cm-1": 693, "lines": [{"frequency_cm-1": 33, "symmetry": "Eg", "relative_intensity": null, "raman_active": true, "kinetic_energy": "O 91%", "motion": "turns SbO₆ groups"}, {"frequency_cm-1": 88, "symmetry": "Ag", "relative_intensity": null, "raman_active": true, "kinetic_energy": "Ba 99%"}, {"frequency_cm-1": 92, "symmetry": "Au (∥ c)", "relative_intensity": 17, "raman_active": false, "kinetic_energy": "Ba 54%, O 23%"}, {"frequency_cm-1": 108, "symmetry": "Eg", "relative_intensity": null, "raman_active": true, "kinetic_energy": "Ba 91%"}, {"frequency_cm-1": 112, "symmetry": "Eu (⊥ c)", "relative_intensity": 25, "raman_active": false, "kinetic_energy": "Ba 55%, O 17%, Sb 15%"}, {"frequency_cm-1": 154, "symmetry": "Ag", "relative_intensity": null, "raman_active": true, "kinetic_energy": "O 100%", "motion": "turns SbO₆ groups"}, {"frequency_cm-1": 179, "symmetry": "Au (∥ c)", "relative_intensity": 24, "raman_active": false, "kinetic_energy": "Pr 65%, O 27%"}, {"frequency_cm-1": 186, "symmetry": "Eu (⊥ c)", "relative_intensity": 56, "raman_active": false, "kinetic_energy": "Pr 60%, O 30%"}, {"frequency_cm-1": 224, "symmetry": "Eu (⊥ c)", "relative_intensity": 3, "raman_active": false, "kinetic_energy": "O 96%", "motion": "bends SbO₆ groups"}, {"frequency_cm-1": 266, "symmetry": "Au (∥ c)", "relative_intensity": 2, "raman_active": false, "kinetic_energy": "O 99%", "motion": "bends SbO₆ groups"}, {"frequency_cm-1": 317, "symmetry": "Au (∥ c)", "relative_intensity": 33, "raman_active": false, "kinetic_energy": "Sb 55%, O 41%", "motion": "bends SbO₆ groups"}, {"frequency_cm-1": 326, "symmetry": "Eu (⊥ c)", "relative_intensity": 84, "raman_active": false, "kinetic_energy": "Sb 49%, O 47%", "motion": "bends SbO₆ groups"}, {"frequency_cm-1": 354, "symmetry": "Ag", "relative_intensity": null, "raman_active": true, "kinetic_energy": "O 99%", "motion": "bends SbO₆ groups"}, {"frequency_cm-1": 369, "symmetry": "Eg", "relative_intensity": null, "raman_active": true, "kinetic_energy": "O 100%", "motion": "bends SbO₆ groups"}, {"frequency_cm-1": 563, "symmetry": "Eg", "relative_intensity": null, "raman_active": true, "kinetic_energy": "O 100%", "motion": "stretches Sb–O antisymmetrically"}, {"frequency_cm-1": 588, "symmetry": "Au (∥ c)", "relative_intensity": 52, "raman_active": false, "kinetic_energy": "O 94%", "motion": "stretches Sb–O antisymmetrically"}, {"frequency_cm-1": 594, "symmetry": "Eu (⊥ c)", "relative_intensity": 100, "raman_active": false, "kinetic_energy": "O 94%", "motion": "stretches Sb–O antisymmetrically"}, {"frequency_cm-1": 736, "symmetry": "Ag", "relative_intensity": null, "raman_active": true, "kinetic_energy": "O 100%", "motion": "stretches Sb–O symmetrically"}]}, "ground_state": {"method": "r²SCAN", "program": "our DFT code", "energy_above_hull_meV_per_atom": 0, "magnetic_order_without_4f_moments": "none"}, "notes_on_the_results": {"notes": ["The second strongest line, at 326 cm⁻¹, is 84% as strong as the strongest, so a small error could make them change places.", "The Born charges, as means over directions and each element's atoms, are 2.68 for Ba, 4.39 for Pr, 5.04 for Sb and −2.47 for O. A line's dipole needn't follow from the mean Born charges, since their principal values run from −3.44 to −1.93 for O."]}, "run_times": {"this_property": ["Our DFT code, r²SCAN DFPT Γ-point phonons, permittivity and Born charges with their ground state (10 atoms, 4×4×4 k-mesh, 4×4×4 k-mesh for the field's response in a reduced basis, 8×8×8 k-mesh for the sum of the electric susceptibility): 2.2 min on 16 vCPUs (AMD EPYC)."]}}